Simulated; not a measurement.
{"formula": "Fr3Ni2F7", "space_group": "I4/mmm", "property": "band gap", "method": {"name": "HSE06, without phonons or spin–orbit coupling, but for the values that name the coupling", "program": "dft", "known_error": "In our tests on 44 magnetic insulators of 3d metals, HSE06 missed the measured gap, mostly an edge of absorption, by 0.7 eV on average, and was usually too wide."}, "notes": ["Whether the gap is direct is judged in the zone of the magnetic cell, which is twice as large as the crystal's primitive cell and folds its bands.", "Excitations within a partly filled d shell can absorb light far below this gap.", "That is with the moments along c, and is only an estimate, since a magnet's band edges may be other states in the two methods.", "The remaining notes are on the crystal's structure and ground state.", "Nearly all the compounds of Fr from which the hull is built are copies of like elements' compounds, so a missing competing phase is likelier than usual.", "r²SCAN+U can choose the wrong magnetic order, or give one to a crystal that really has none."], "caution": "The crystal's structure or ground state is in some doubt; see the notes after the results.", "values": {"band_gap_eV": 5.9, "gap_type": "indirect", "least_direct_gap_eV": 6.05, "band_gap_with_spin_orbit_eV": 5.62, "sizes_of_the_largest_moments_within_atomic_spheres_μB": {"Ni": 1.75}}, "structure": {"cell": {"a": 4.25, "c": 23.717}, "sites": [["Fr", "2a", 0, 0, 0], ["Fr", "4e", 0, 0, 0.1853], ["Ni", "4e", 0, 0, 0.4115], ["F", "2b", 0, 0, 0.5], ["F", "4e", 0, 0, 0.3288], ["F", "8g", 0, 0.5, 0.0916]], "relaxed_in": "r²SCAN+U (U = 2.4 eV on Ni)", "starting_structure": "a guess, made by putting other elements into another crystal's structure, with its cell estimated from like compounds, by learned potentials and a fit to DFT's volumes"}, "ground_state": {"method": "r²SCAN+U", "program": "dft", "energy_above_hull_meV_per_atom": 51, "band_gap_eV": 4.67, "band_gap_with_spin_orbit_eV": 4.39, "magnetic_order": "antiferromagnetic"}, "notes_on_the_results": {"notes": ["The gap with spin–orbit coupling is HSE06's, less the 0.28 eV that the coupling takes from the gap in r²SCAN+U on this structure.", "The remaining notes are on the crystal's structure and ground state.", "The ground state's band edges weren't searched for again with spin–orbit coupling, so its gap with that may be too wide."]}, "run_times": {"this_property": ["HSE06 single point with band energies (24 atoms, 15 k-points, bands at 2 k-points, spin-polarised): 22 s on 32 vCPUs (AMD EPYC)."]}}